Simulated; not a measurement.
{"material": "amorphous Sb₁₈Si₇Te₇₀Se₅", "nominal_atomic_percent": {"Sb": 18.0, "Se": 5.0, "Si": 7.0, "Te": 70.0}, "how_its_cells_were_made": "A learned potential (a NEP) cooled 6 melts of about 100 atoms (starting temperature 1200 K) at 0.7 K/ps, under 0.3 GPa, and another, PET-MAD, annealed them. VASP, in r²SCAN+rVV10 without spin, then relaxed each glass's atoms and volume at 0 K. The melts were cooled under a load, which was chosen to bring six trial glasses near their measured densities. So fast a quench leaves more disorder than a real glass has, and the composition may really crystallise or unmix.", "cell": "Number 5 of 6. One cell's values scatter about the glass's.", "atoms_in_the_cell": {"Sb": 18, "Se": 5, "Si": 7, "Te": 70}, "structure": {"method": "A learned potential's quench, last relaxed in r²SCAN+rVV10 by our DFT code.", "cubic_cell_side_angstrom": 15.254, "positions_angstrom": {"Sb": [[5.67, 13.35, 9.68], [7.79, 10.96, 12.39], [0.3, 2.9, 12.42], [12.49, 14.45, 3.06], [2.37, 11.96, 14.09], [4.97, 11.66, 3.39], [9.05, 10.24, 3.61], [3.71, 9.77, 10.91], [13.44, 14.4, 13.24], [11.79, 4.17, 10.38], [6.7, 8.18, 4.85], [2.72, 7.44, 4.52], [11.69, 13.54, 7.2], [0.52, 6.28, 10.4], [13.93, 2.17, 0.89], [9.38, 14.53, 11.19], [5.61, 5.61, 7.92], [4.12, 5.54, 13.89]], "Se": [[11.05, 13.77, 13.94], [8.35, 2.79, 2.85], [12.2, 5.75, 8.34], [9.83, 6.18, 3.54], [1.05, 7.28, 2.29]], "Si": [[4.14, 0.2, 6.8], [11.48, 4.73, 2.8], [13.34, 7.1, 9.77], [10.84, 1.87, 5.38], [15.11, 8.8, 3.4], [10.64, 2.57, 3.14], [8.45, 4.52, 4.34]], "Te": [[1.13, 9.5, 8.05], [4.32, 1.2, 9.16], [8.95, 5.29, 10.71], [6.75, 10.64, 9.78], [12.26, 7.24, 12.08], [2.78, 3.33, 4.67], [4.94, 8.71, 2.72], [8.23, 5.75, 14.91], [6.15, 1.14, 5.58], [12.33, 7.65, 1.12], [11.08, 1.77, 9.05], [5.97, 1.55, 14.29], [14.12, 1.56, 3.75], [1.61, 10.03, 4.82], [10.41, 12.16, 1.9], [2.69, 14.73, 1.88], [13.61, 5.01, 4.18], [1.32, 0.21, 11.8], [10.12, 14.71, 5.01], [6.47, 11.77, 0.98], [14.86, 3.49, 9.74], [14.94, 0.15, 9.54], [13.44, 7.68, 4.98], [8.19, 13.83, 1.59], [5.95, 6.99, 12.33], [3.41, 15.03, 14.47], [4.66, 3.11, 12.45], [0.84, 9.51, 14.26], [10.95, 0.84, 1.31], [0.85, 9.33, 10.93], [10.56, 9.11, 10.24], [9.62, 11.72, 7.71], [10.66, 11.5, 11.95], [11.91, 4.94, 0.32], [12.92, 1.99, 13.1], [2.77, 4.51, 7.73], [4.27, 12.92, 7.0], [3.23, 2.75, 1.92], [13.97, 12.78, 9.71], [12.96, 9.43, 8.82], [1.12, 12.52, 8.22], [8.27, 6.87, 8.64], [0.93, 6.4, 6.83], [12.87, 1.9, 6.86], [8.53, 2.09, 11.19], [5.29, 14.8, 3.1], [10.53, 8.94, 14.72], [0.03, 13.29, 5.66], [8.33, 14.44, 8.56], [13.53, 10.52, 2.22], [4.4, 9.97, 13.67], [5.85, 5.03, 0.77], [13.77, 10.89, 14.64], [4.78, 8.3, 6.94], [2.24, 11.86, 1.68], [6.7, 2.46, 8.19], [2.99, 12.52, 10.92], [9.32, 3.59, 6.56], [1.97, 0.86, 5.62], [10.56, 9.63, 5.95], [14.76, 5.99, 13.04], [6.12, 5.34, 4.69], [8.05, 8.45, 0.52], [4.14, 6.08, 10.34], [8.7, 2.59, 13.89], [14.61, 14.61, 0.6], [7.22, 11.66, 5.19], [13.02, 11.59, 5.62], [1.08, 3.79, 0.57], [7.04, 13.69, 12.62]]}}, "density": {"method": "The volume that VASP's r²SCAN+rVV10 gave after the learned potential's quench.", "known_error": "It was about 4% under the measured density in 32 chalcogenide glasses and films.", "g_per_cm3": 5.48}, "thermal_conductivity": {"method": "Calculated by the harmonic theory of Allen and Feldman, in r²SCAN+rVV10 without spin, by our plane-wave PAW DFT code. That relaxed the cell's atoms again at its volume, to 0.003 eV/Å, and found its force constants by perturbation theory, at 300 eV and Γ. They were interpolated to 4×4×4 wavevectors. The long-ranged forces of the Born charges are left out in this cell, where the filled and empty levels at that k-point, which may be a defect's, lie within 0.5 eV, and the levels there are smeared by 0.05 eV. A mode's diffusivity sums its couplings to the others by the heat flux, and we gave that sum's delta function a Gaussian's standard deviation of 0.27 meV, which is four spacings of the lower half of the modes. The modes have Bose–Einstein statistics, and the structure is frozen at every temperature. Anharmonicity, the long free paths of sound waves, any electrons' heat and a film's interfaces are left out.", "known_error": "It usually reads low, and it failed its check on changes. For about 35 chalcogenide glasses and films at room temperature, it gave a median of about 0.75 of the measured value, and 0.6 to 1.15 for eight in ten. Most bulk selenides read about 0.7, as did Ge₂Sb₂Te₅, the best-measured film, while one laboratory's films and two Te-rich glasses mostly read high. It followed the changes among bulk Ge–Ga–Se glasses, but among like tellurides it did worse than assuming none. Other temperatures are unchecked, and many such glasses soften or crystallise below 600 K.", "cautions": ["Some of these results are doubtful; see the notes after them."], "at_300_k_w_per_m_k": 0.14, "along_x_y_and_z_at_300_k_w_per_m_k": [0.134, 0.152, 0.134], "by_temperature_w_per_m_k": {"100 K": 0.133, "150 K": 0.137, "200 K": 0.139, "250 K": 0.139, "300 K": 0.14, "400 K": 0.14, "500 K": 0.141, "600 K": 0.141}, "notes_on_the_results": {"cautions": ["In this cell, some interpolated modes away from Γ are imaginary, and are left out."]}}, "run_times": ["r²SCAN+rVV10 relaxation, perturbation theory and Allen–Feldman sums in our DFT code (100 atoms): 2,901 s on 16 vCPUs (AMD EPYC)."]}